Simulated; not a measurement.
{"formula": "RbBa2NpS5", "space_group": "Immm", "property": "Bader charges", "method": {"name": "r²SCAN+rVV10, with Bader's analysis of the density", "program": "our DFT code", "known_error": "In our tests on over 100 crystals, our DFT code's and VASP's mean charges of an element differed by 0.01 e in the median, and by about 0.3 e at most, in perchlorates, where our DFT code's match a calculation with all the electrons."}, "notes": ["Sites are numbered by element in the order of the structure's list, and are given only where an element's atoms differ by 0.05 e or more.", "A Bader charge is not an oxidation state: in a salt it's usually smaller, and in an alloy it also counts how the atoms share the space.", "Our own script averages the atoms' charges, and gives any maximum of the density on a bond between two like atoms of a non-metal or metalloid to those atoms.", "The values leave out spin–orbit coupling.", "The remaining notes are on the crystal's structure and ground state.", "A partly filled 5f shell has several states in r²SCAN, and a calculation can end in one that is up to 0.1 eV per atom above the lowest, with another gap and another ranking of the magnetic orders.", "The ground state's moments on neptunium are the spins alone, without the orbital moments that spin–orbit coupling brings. The real moments on neptunium, and their order, may be quite different, or they may vanish.", "r²SCAN puts the filled 5f levels of neptunium too high and the empty ones too low, so the real gap may be much wider than r²SCAN's.", "The ground state's two gaps alone don't show whether spin–orbit coupling has inverted the bands.", "With spin–orbit coupling a gap in r²SCAN+rVV10 is usually too narrow, unless the bands are inverted, so it needn't be nearer the real one than the gap without.", "r²SCAN+rVV10 can choose the wrong magnetic order, or give one to a crystal that really has none."], "caution": "The crystal's structure or ground state is in some doubt; see the notes after the results.", "structure": {"cell": {"a": 5.138, "b": 7.515, "c": 14.756}, "sites": [["Rb", "2a", 0, 0, 0], ["Ba", "4j", 0.5, 0, 0.2892], ["Np", "2c", 0.5, 0.5, 0], ["S", "2d", 0.5, 0, 0.5], ["S", "8l", 0, 0.2331, 0.3698]], "relaxed_in": "r²SCAN+rVV10", "starting_structure": "a calculated one from the Alexandria database"}, "values": {"mean_charges_e": {"Rb": 0.85, "Ba": 1.49, "Np": 2.03, "S": -1.17}, "charges_of_unlike_sites_e": {"S1": -1.12, "S2": -1.18}, "mean_basin_volumes_Å3": {"Rb": 31.4, "Ba": 28.4, "Np": 17.6, "S": 35.1}}, "ground_state": {"method": "r²SCAN+rVV10", "program": "our DFT code", "energy_above_hull_meV_per_atom": 81, "magnetic_order": "antiferromagnetic", "kind_of_order_is_decided_in_this_method": false}, "notes_on_the_results": {"notes": ["The remaining notes are on the crystal's structure and ground state.", "The magnetic order is undecided, since the lowest states are too close to rank with confidence."]}, "run_times": {"this_property": ["Our DFT code, r²SCAN+rVV10 single point with Bader charges (18 atoms, 128 k-points, spin-polarised): 83 s on 16 vCPUs (AMD EPYC)."]}}